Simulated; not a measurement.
{"formula": "InGaAs2", "space_group": "P-4m2", "property": "point defect", "of": {"defect": "Ce on In's site"}, "method": {"name": "HSE06 supercell at one k-point, with the atoms held where r²SCAN+rVV10 left them after a search in PBEsol, and corrected for its size", "program": "VASP 6.6.1, with our DFT code for the band gap and the permittivities, and pydefect 0.10.1 for the correction", "known_error": "Levels of a 4f shell weren't checked against measurement, but in r²SCAN Eu's lay 1.1 and 2.9 eV nearer the valence band, in two crystals, than an empirical model of spectra puts them."}, "notes": ["Where Ce has a partly filled d or f shell, its levels are less sure, since its structures and spins are r²SCAN's, and a hybrid too can misplace such a shell. Spin–orbit coupling is left out, though it is strong in the f shell of Ce.", "Only the nearest neighbours are listed, so longer bonds may be left out."], "caution": "Some of these results are doubtful; see the notes after them.", "values": {"host_band_gap_eV": 0.7, "stable_charges": [0], "transition_levels": []}, "structure": {"cell": {"a": 4.136, "c": 5.898}, "sites": [["In", "1a", 0, 0, 0], ["Ga", "1c", 0.5, 0.5, 0.5], ["As", "2g", 0, 0.5, 0.2702]], "relaxed_in": "r²SCAN+rVV10", "starting_structure": "a calculated one from the Materials Project"}, "ground_state": {"method": "r²SCAN+rVV10", "program": "our DFT code", "energy_above_hull_meV_per_atom": 23, "magnetic_order": "none"}, "notes_on_the_results": {"notes": ["Charges from +2 to −3 were calculated, in a supercell of 48 atoms whose images lie 11.0 Å apart. There, at one mean-value k-point, away from Γ, VASP relaxed 25 defect structures with PBEsol, and then, with r²SCAN+rVV10, the best at each charge that the defect held. A relaxation stops, often at its first step in the second functional, once it is predicted to gain under 4 meV more in the first or 8 meV in the second, and that gain is counted. One that runs out of steps may have up to 50 meV left. The size correction (after Kumagai and Oba) uses a static permittivity of 14.7 to 15.3 by axis. Across a direct gap of only 0.37 eV that permittivity may be too large, and so the correction too small.", "VASP then ran HSE06 on three of the defect's structures and on the perfect cell, with the atoms held. Those are the states that were stable in r²SCAN or might become so, and the hybrid hasn't tested any other charge. The valence-band top is the perfect cell's highest level, moved by r²SCAN's step from its k-point to the true top, and the gap of 0.7 eV is HSE06's by our DFT code.", "The defect is neutral at every Fermi level, with no level found in the gap. No positive state was found to be stable in the gap. No negative state was found to be stable in the gap.", "Counting from the valence-band top, the study from r²SCAN+rVV10's energies, in the same gap, has (+1/0) at 0.06 eV.", "At a charge of 0, with one unpaired electron and 98% of the atoms' spin on one Ce, it has 4 As at 2.77 to 3.19 Å and 1 In at 3.34 Å, where In had 4 As at 2.61 Å, and lies 1.1 Å off the site.", "The remaining notes are on the crystal's structure and ground state.", "Another structure of this formula, one from Alexandria in space group I-42d, lies 15 meV per atom below the crystal.", "In r²SCAN+rVV10, a gap as narrow as this crystal's is often half the real one, or less."]}, "run_times": {"this_property": ["Our DFT code, r²SCAN single point, 2 runs (4 atoms): 5 s (96 k-points) and 10 s (392 k-points) on 4 vCPUs (AMD EPYC).", "Our DFT code, r²SCAN single point with band energies, 4 runs (4 atoms): from 6 s (216 k-points, bands at 3 k-points) to 14 s (216 k-points, bands at 138 k-points) on 4 vCPUs (AMD EPYC), summing to 34 s.", "Our DFT code, HSE06 single point with band energies (4 atoms, 245 k-points, bands at 1 k-point): 33 s on 16 vCPUs (AMD EPYC).", "Our DFT code, r²SCAN DFPT Γ-point phonons, permittivity and Born charges with their ground state (4 atoms, 392 k-points, further k-points of its own for the field's response): 38 s on 16 vCPUs (AMD EPYC).", "pydefect, finite-size charge corrections, 32 runs: 2 to 3 s each on 4 vCPUs, summing to 73 s.", "Its runs, timed or not, include those on the perfect crystal, and the semilocal search for the defect's structures."]}}